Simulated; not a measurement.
{"formula": "Li2NpSn3Se6", "space_group": "C2/m", "property": "relaxed structure and formation energy", "method": {"name": "r²SCAN+rVV10", "program": "dft", "known_error": "On compounds of Pa to Cm in our tests, with or without rVV10, it missed over 50 measured formation enthalpies by 0.07 to 0.08 eV per atom and 147 volumes by 2.2% on average."}, "notes": ["A learned potential took the relaxation's first steps, and DFT finished it. No distortion of lower symmetry was looked for, except any that an order of spins or orbitals brings, so the crystal may be unstable against one.", "The values with spin–orbit coupling rest on a further run, with no atom moved and the spins started along c. All the others leave it out. With Pa to Cm we haven't tested the coupling's effect on the formation energy against measurement, and it can differ much between functionals and between programs.", "The hull is built from a list of measured and predicted phases of these elements, in the same method. Most of those were relaxed by a learned potential and then loosely by DFT, which in a few left the potential's cell as it was.", "In our tests the cohesive energies of Th to Cm missed by up to 1 eV per atom.", "A label such as Sn1 counts that element's sites, in the structure's order.", "The formation energy is relative to bcc Li, α-Np, grey Sn and trigonal Se.", "Our list of phases has no other structure of this formula, so none was compared.", "A partly filled 5f shell has several states in r²SCAN, and a calculation can end in one that is up to 0.1 eV per atom above the lowest, with another gap and another ranking of the magnetic orders.", "The moments on neptunium are the spins alone, without the orbital moment, which opposes the spin and is usually as large or larger. The real moments on neptunium, and their order, may be quite different, or they may vanish.", "Neptunium has no stable isotope, so this crystal is radioactive.", "r²SCAN+rVV10 can choose the wrong magnetic order, or give one to a crystal that really has none."], "caution": "Some of these results are doubtful; see the notes after them.", "structure": {"cell": {"a": 7.074, "b": 12.261, "c": 7.305, "beta": 107.96}, "sites": [["Li", "4g", 0, 0.3232, 0], ["Np", "2a", 0, 0, 0], ["Sn", "2d", 0, 0.5, 0.5], ["Sn", "4h", 0, 0.1648, 0.5], ["Se", "4i", 0.2411, 0, 0.7512], ["Se", "8j", 0.2428, 0.1619, 0.2278]], "relaxed_in": "r²SCAN+rVV10", "before_relaxation": {"source": "a calculated one from the Alexandria database", "space_group": "C2/m", "cell": {"a": 7.143, "b": 12.392, "c": 7.354, "beta": 108.04}, "sites": [["Li", "4g", 0, 0.3208, 0], ["Np", "2a", 0, 0, 0], ["Sn", "2d", 0, 0.5, 0.5], ["Sn", "4h", 0, 0.1638, 0.5], ["Se", "4i", 0.2407, 0, 0.7527], ["Se", "8j", 0.2416, 0.1611, 0.2267]]}}, "values": {"formation_energy_eV_per_atom": -0.96, "energy_above_hull_meV_per_atom": 48, "cohesive_energy_eV_per_atom": 3.86, "band_gap_eV": 0.61, "gap_is_direct": false, "least_direct_gap_eV": 0.7, "density_g_per_cm3": 5.96, "volume_Å3_per_atom": 25.11, "magnetic_order": "antiferromagnetic", "kind_of_order_is_decided_in_this_method": true, "net_moment_μB_per_formula_unit": 0.0, "formation_energy_with_spin_orbit_eV_per_atom": -0.949, "band_gap_with_spin_orbit_eV": 0.53, "dimensions_of_bonding": 3, "is_polar": false, "nearest_neighbours_Å": {"Li–Se": 2.81, "Np–Se": 2.81, "Sn–Se": 2.9}, "neighbours": {"Li": "6 Se (2 at 2.81, 2 at 2.82 and 2 at 3.05 Å) [LiSe₆ octahedron, angles 86 to 95°]", "Np": "6 Se (4 at 2.81 and 2 at 2.85 Å) [NpSe₆ octahedron]", "Sn1": "6 Se (2 at 2.97 and 4 at 3.00 Å) [SnSe₆ octahedron, angles 83 to 97°]", "Sn2": "6 Se (2 at 2.90, 2 at 3.00 and 2 at 3.09 Å) [SnSe₆ octahedron, angles 85 to 95°]", "Se1": "1 Np at 2.85 Å, 3 Sn (2 at 2.90 and 1 at 2.97 Å) and 2 Li at 3.05 Å", "Se2": "2 Li at 2.81 and 2.82 Å, 1 Np at 2.81 Å and 3 Sn (2 at 3.00 and 1 at 3.09 Å)"}, "shortest_distances_of_other_pairs_Å": {"Li–Np": 3.96, "Li–Li": 3.97}, "lowest_mixture_of_other_formulas": [{"formula": "SnSe", "space_group": "Pnma", "share_of_atoms": 0.444, "formation_energy_eV_per_atom": -0.478, "structure_is_from": "the Materials Project"}, {"formula": "Li4SnSe4", "space_group": "Pnma", "share_of_atoms": 0.25, "formation_energy_eV_per_atom": -1.108, "structure_is_from": "the Materials Project"}, {"formula": "Np3Se5", "space_group": "Pnma", "share_of_atoms": 0.222, "formation_energy_eV_per_atom": -1.8, "structure_is_from": "the Materials Project"}, {"formula": "Li2Se", "space_group": "Fm-3m", "share_of_atoms": 0.083, "formation_energy_eV_per_atom": -1.42, "structure_is_from": "the Materials Project"}], "energy_above_that_mixture_meV_per_atom": 48}, "notes_on_the_results": {"notes": ["Through its 6 Se, Li shares edges with 3 Li, 3 Np and 6 Sn, and corners with 6 Sn. Through its 6 Se, Np shares edges with 6 Li and 6 Sn, and corners with 6 Sn. Through its 6 Se, each Sn shares edges with 4 Li, 2 Np and 6 Sn, and corners with 4 Li and 2 Np.", "Its gap is called direct or indirect in the zone of the magnetic cell, which is twice as large as the crystal's primitive cell and folds its bands. r²SCAN puts the filled 5f levels of neptunium too high and the empty ones too low, so the real gap may be much wider than r²SCAN's.", "Spin–orbit coupling changes the gap by at most a third, and on average narrows the direct gaps by under a third of the least one, so the bands are taken not to be inverted by it. Its band edges weren't searched for again with spin–orbit coupling, so its gap with that may be too wide."]}, "run_times": {"relaxation_and_ground_state": ["The learned potential PET-OMat, first guess at the structure, which DFT may not use (12 atoms): 13 s on 4 vCPUs (Intel Xeon).", "r²SCAN+rVV10 single point (12 atoms, 40 k-points, spin-polarised): 2.3 min on 4 vCPUs (Intel Xeon).", "r²SCAN+rVV10 single point, 9 runs (spin-polarised): from 57 s (12 atoms, 4×4×4 k-mesh, light settings) to 16 min (24 atoms, 72 k-points) on 16 vCPUs, summing to 34 min.", "r²SCAN+rVV10 relaxation, 2 runs (spin-polarised): 3.7 min (12 atoms, 4×4×4 k-mesh, 6 steps) and 6.8 min (24 atoms, 32 k-points, 5 steps) on 16 vCPUs (Intel Xeon).", "r²SCAN+rVV10 single point with band energies, 3 runs (24 atoms, spin-polarised): from 3.8 min (24 k-points, bands at 12 k-points) to 15 min (72 k-points, bands at 77 k-points) on 16 vCPUs, summing to 32 min.", "r²SCAN+rVV10+SOC single point with band energies (24 atoms, 24 k-points, bands at 12 k-points): 29 min on 16 vCPUs (Intel Xeon).", "Together these used 28 vCPU-hours."]}}